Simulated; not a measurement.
{"formula": "RhPtCu3", "space_group": "C2/m", "property": "orbital make-up of the electronic states", "method": {"name": "r²SCAN, with Löwdin's projections of the states", "program": "our DFT code", "known_error": "In our tests on 61 crystals, our DFT code and VASP agreed within 0.05 eV on a centre and 1 point on a share nine times in ten, but another choice of orbitals often changes a share by 10 to 60% of itself, and typically moves a centre by 0.1 eV, or by 0.3 for an early metal's d and 0.7 for a metal's p."}, "notes": ["Our DFT code projects the states on free atoms' orbitals, made orthogonal by Löwdin's method, and our own script averages over energy, so counts and shares are approximate.", "A shell's centre is the mean energy of the middle 80% of its filled states, over all its element's atoms, and its marks are the means around their 10% and 90% points. Its count includes its share of the bonds, so a formally empty shell has one too.", "Energies are from the Fermi level, and states are counted down to −12 eV. A shell may have gaps between its marks, so its centre is a mean and needn't be a level. Weight in a distant band can pull a mark far out, and the centre too.", "Densities of states are of both spins, and are converged to about 5%, except beside narrow peaks and in dips. Those at the Fermi level are averaged over about 0.1 eV, so beside a steep edge they take in its tail.", "The rest of the states lies in shells that aren't named, such as most elements' outer s, or in no orbital, as between the atoms. Most metals' empty p shells aren't projected on, so their neighbours' counts and shares take in part of that weight.", "These states are calculated without spin–orbit coupling, which would split Pt 5d."], "caution": "The crystal's structure or ground state is in some doubt; see the notes after the results.", "structure": {"cell": {"a": 13.583, "b": 2.681, "c": 7.307, "beta": 104.59}, "sites": [["Rh", "4i", 0.0963, 0, 0.0437], ["Pt", "4i", 0.3013, 0, 0.6569], ["Cu", "4i", 0.0971, 0, 0.5526], ["Cu", "4i", 0.3031, 0, 0.1476], ["Cu", "4i", 0.4984, 0, 0.2621]], "relaxed_in": "r²SCAN", "starting_structure": "a calculated one from the Alexandria database"}, "values": {"filled_shells": {"Rh 4d": {"electrons_per_atom": 8.4, "centre_eV": -2.69, "lower_mark_eV": -5.2, "upper_mark_eV": -0.4}, "Pt 5d": {"electrons_per_atom": 9.0, "centre_eV": -3.69, "lower_mark_eV": -6.1, "upper_mark_eV": -1.0}, "Cu 3d": {"electrons_per_atom": 9.8, "centre_eV": -2.65, "lower_mark_eV": -4.3, "upper_mark_eV": -1.3}}, "states_at_the_fermi_level_per_eV_per_atom": 0.61, "mean_states_per_eV_per_atom_in_ranges_from_the_fermi_level": {"−1.5 to 0 eV": 1.17, "−0.3 to 0 eV": 0.68, "0 to 0.3 eV": 0.56, "0 to 1.5 eV": 0.41}, "shares_at_the_fermi_level_percent": {"Rh 4d": 51, "Pt 5d": 19, "Cu 3d": 16, "the rest": 15}, "states_at_the_fermi_level_per_eV_per_atom_of_its_element": {"Rh 4d": 1.56, "Pt 5d": 0.57, "Cu 3d": 0.16}}, "ground_state": {"method": "r²SCAN", "program": "our DFT code", "energy_above_hull_meV_per_atom": 76, "magnetic_order": "ferromagnetic", "kind_of_order_is_decided_in_this_method": false}, "notes_on_the_results": {"notes": ["Within 1.5 eV of the Fermi level the density of states, per eV and atom and averaged over about 0.1 eV, is highest (2.11) at the lower end of that range. Within 1.5 eV of the Fermi level it is lowest (0.28) at the upper end of that range.", "The remaining notes are on the crystal's structure and ground state.", "The magnetic order is undecided, since the lowest states are too close to rank with confidence. DFT often gives a metal weak moments that the real one lacks, so this one's may not be real."]}, "run_times": {"this_property": ["Our DFT code, r²SCAN single point with density of states, 2 runs (10 atoms, 6,250-point k-mesh for the density of states, spin-polarised): 3.0 min (845 k-points) and 12 min (3,200 k-points) on 16 vCPUs."]}}